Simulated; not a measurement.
{"series": "Core levels after adsorption of the hydrides of C, N, O and F on bare amorphous InGaZnO₄", "what_changes": "the element", "about": "These values are gathered from the members' own records, and the series may have further members that aren't given here. A pair of members is compared in the methods that have both. The methods disagree on it if two put it in opposite orders, each by more than any stated margin, and it's otherwise too close to tell if one is within that margin. Signs are counted likewise. A percentage is null where the mean size is within the margin. Agreement between methods doesn't show that they're right.", "quantities": [{"quantity": "shift of the named atom's line from the free molecule's, in eV", "methods_and_checks": ["Plane-wave PAW DFT in VASP 6.6.1, as the difference of total energies with and without a core hole, corrected on a surface for the hole's periodic images. Each functional takes the same structure, which r²SCAN+rVV10 in our DFT code relaxed, mostly from a learned potential's proposal. Each element's binding energies are tied to one measured line, so the functionals' agreement on their size shows little, and it's their changes between members that test them. The runs have a frozen core, and on our test molecules r²SCAN's 2p shifts of Al, Si, P and S were on average 6 to 7% larger than all-electron PySCF's, by up to 0.6 eV, and some metals' were off by as large a share or more. A small shift whose initial- and final-state parts nearly cancel can be off by a larger one. A member with unlike atoms of an element gives the sort that its note names. Unless the quantity names an element, that atom can be of another element from one member to the next, as the one that binds comes first. Outside metals each face has its own zero, its vacuum level, so a change of binding energy between faces includes that of their potentials, and spectra wouldn't show it as it stands. Members can differ in their site and coverage, and their own records have the known errors."], "members": [{"member": "NH3", "note": "1s of N in NH3, bonded to 3 H, and to Zn of the surface; counted from free NH3's N bonded to 3 H; its sort is unchecked against measurements", "r²SCAN": 1.13, "HSE06": 1.23, "PBEsol": 1.0}, {"member": "H2O", "note": "1s of O in H2O, bonded to 2 H, and to Zn of the surface; counted from free H2O's O bonded to 2 H; its sort is unchecked against measurements", "r²SCAN": -0.3, "HSE06": -0.26, "PBEsol": -0.44}, {"member": "HF", "note": "1s of F in HF (which has no bond to the surface), bonded to H; counted from free HF's F bonded to H; its sort is unchecked against measurements", "r²SCAN": -3.52, "HSE06": -3.59, "PBEsol": -3.68}], "agreement": {"margin": 0.1, "all methods": {"on_each_member's_sign": {"agree": 3, "disagree": 0}, "on_each_pair's_order": {"agree": 3, "disagree": 0}}, "HSE06 against r²SCAN": {"on_each_member's_sign": {"agree": 3, "disagree": 0}, "on_each_pair's_order": {"agree": 3, "disagree": 0}, "mean_difference": 0.0233, "mean_absolute_difference_as_percent_of_the_mean_size": 4.2, "mean_absolute_difference_in_changes_between_members_as_percent_of_their_mean_size": 3.7}, "PBEsol against r²SCAN": {"on_each_member's_sign": {"agree": 3, "disagree": 0}, "on_each_pair's_order": {"agree": 3, "disagree": 0}, "mean_difference": -0.143, "mean_absolute_difference_as_percent_of_the_mean_size": 8.7, "mean_absolute_difference_in_changes_between_members_as_percent_of_their_mean_size": 0.6}}}, {"quantity": "shift from the substrate's own line, of a surface atom that the species has changed, in eV", "methods_and_checks": ["Plane-wave PAW DFT in VASP 6.6.1, as the difference of total energies with and without a core hole, corrected on a surface for the hole's periodic images. Each functional takes the same structure, which r²SCAN+rVV10 in our DFT code relaxed, mostly from a learned potential's proposal. Each element's binding energies are tied to one measured line, so the functionals' agreement on their size shows little, and it's their changes between members that test them. The runs have a frozen core, and on our test molecules r²SCAN's 2p shifts of Al, Si, P and S were on average 6 to 7% larger than all-electron PySCF's, by up to 0.6 eV, and some metals' were off by as large a share or more. A small shift whose initial- and final-state parts nearly cancel can be off by a larger one. A member with unlike atoms of an element gives the sort that its note names. Unless the quantity names an element, that atom can be of another element from one member to the next, as the one that binds comes first. Outside metals each face has its own zero, its vacuum level, so a change of binding energy between faces includes that of their potentials, and spectra wouldn't show it as it stands. Members can differ in their site and coverage, and their own records have the known errors."], "members": [{"member": "NH3", "note": "2p3/2 of surface Zn bonded to 3 O, and to N of the species; its sort is unchecked against measurements", "r²SCAN": 0.36, "HSE06": 0.36, "PBEsol": 0.4}, {"member": "H2O", "note": "2p3/2 of surface Zn bonded to 3 O, and to O of the species; its sort is unchecked against measurements", "r²SCAN": 0.43, "HSE06": 0.45, "PBEsol": 0.45}], "agreement": {"margin": 0.1, "all methods": {"on_each_member's_sign": {"agree": 2, "disagree": 0}, "on_each_pair's_order": {"agree": 0, "disagree": 0, "too_close_to_tell": 1}}, "HSE06 against r²SCAN": {"on_each_member's_sign": {"agree": 2, "disagree": 0}, "on_each_pair's_order": {"agree": 0, "disagree": 0, "too_close_to_tell": 1}, "mean_difference": 0.01, "mean_absolute_difference_as_percent_of_the_mean_size": 2.5, "mean_absolute_difference_in_changes_between_members_as_percent_of_their_mean_size": null}, "PBEsol against r²SCAN": {"on_each_member's_sign": {"agree": 2, "disagree": 0}, "on_each_pair's_order": {"agree": 0, "disagree": 0, "too_close_to_tell": 1}, "mean_difference": 0.03, "mean_absolute_difference_as_percent_of_the_mean_size": 7.6, "mean_absolute_difference_in_changes_between_members_as_percent_of_their_mean_size": null}}}]}